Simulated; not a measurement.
{"formula": "Mg8AgIn2", "space_group": "P4/mmm", "property": "optical response and colour of a metal", "method": {"name": "r²SCAN", "program": "dft", "known_error": "In our tests on 21 metals, its reflectance near 633 nm missed the measured one by 4 percentage points in the median, but by 19 to 28 in copper, TiN and AuAl₂, and in an earlier test by 38 in VN."}, "notes": ["The spectrum is that of independent particles, without local fields or spin–orbit coupling. The free electrons' damping isn't calculated, but taken as 0.1 eV. The transitions between bands are smeared by 0.1 eV, and their lifetimes, which would smooth peaks and dips, are left out.", "A reflectance is a flat surface's at normal incidence, and the colour is that of its mirror reflection in daylight. They and ε are means over polarisations. The film is free-standing and has that mean ε, and the sunlight is AM1.5G. The sphere is far smaller than the wavelength, and a value for a range is a mean over photon energy.", "The lowest plasmon is taken as the first energy at which ε₁ rises through zero with an ε₂ under 2, or under 5 if that zero is sharp. The strongest peak of energy loss can lie far higher. Over 8 eV ε₁ often grazes zero, so the plasmon can be many eV wide, and another zero could have counted. Its energy hasn't been tested against measurement."], "values": {"unscreened_plasma_energy_of_free_electrons_eV": 6.44, "least_unscreened_plasma_energy_over_polarisations_eV": 6.08, "polarisation_of_plasmon_and_onset": "none, as they are those of the mean ε", "lowest_plasmon_eV": 10.82, "interband_onset_eV": null, "reflectance_percent": {"450 nm": 84, "550 nm": 83, "633 nm": 83, "650 nm": 83}, "permittivity_at_633_nm": {"ε1": -30, "ε2": 19}, "interband_ε2": {"0.5 eV": 91, "0.75 eV": 68, "1 eV": 57, "1.25 eV": 48, "1.5 eV": 40, "2 eV": 17, "3 eV": 5.0, "5 eV": 0.93}, "plasmonic_quality_−ε1/ε2_at_633_nm": 1.6, "colour_CIELAB": {"L*": 93, "a*": 0, "b*": -1, "C*": 1}, "sunlight_absorbed_by_an_opaque_piece_percent": 17, "daylight_through_a_10_nm_film_percent": 18, "width_of_hyperbolic_range_eV": 0.0, "absorption_of_a_small_sphere_in_water_um2_per_um3": {"400 to 700 nm": 6.9, "700 to 1350 nm": 2.1}, "mean_interband_ε2_from_800_to_2500_nm": 59}, "structure": {"cell": {"a": 4.581, "c": 11.716}, "sites": [["Mg", "2e", 0, 0.5, 0.5], ["Mg", "2g", 0, 0, 0.3188], ["Mg", "4i", 0, 0.5, 0.1343], ["Ag", "1c", 0.5, 0.5, 0], ["In", "2h", 0.5, 0.5, 0.3155]], "relaxed_in": "r²SCAN", "starting_structure": "a calculated one from the Alexandria database"}, "ground_state": {"method": "r²SCAN", "program": "dft", "energy_above_hull_meV_per_atom": 47, "magnetic_order": "none"}, "notes_on_the_results": {"notes": ["The free electrons' plasma energy is 6.44 eV (6.6 across c and 6.1 along c). With the transitions between bands, the lowest plasmon lies at 10.82 eV, where the mean ε₁ rises through zero and ε₂, with the free electrons' part, is 0.22.", "The mean ε₂ of the transitions between bands is already over 1 at 0.3 eV, the lowest energy that is looked at, so no onset is given. A clear window, in which it stays under 1 just above the plasmon, is looked for only where the plasmon lies under 5 eV.", "At 633 nm, depending on the polarisation, it reflects 82% across c and 86% along c, a contrast of 4 points.", "The absorption of a small sphere of it in water has no strong, clear peak between 0.5 and 5 eV, but rises to 331 μm² per μm³ by 5 eV. The sphere's plasmon needs ε₁ near −3.5 and a small ε₂."]}, "run_times": {"this_property": ["r²SCAN single point with independent-particle optics (11 atoms, 256 k-points, 128-point k-mesh for the optics, 136 bands, k·p interpolation between the k-points): 1.8 min on 4 vCPUs (AMD EPYC)."]}}